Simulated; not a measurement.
{"formula": "Al2(B3O7)(OH)", "space_group": "Pnma", "property": "refractive index and optical absorption", "method": {"name": "r²SCAN by independent particles, moved to HSE06's gap, without excitons, local fields, phonons or spin–orbit coupling", "program": "dft", "known_error": "In our tests on 54 crystals with direct gaps over 1.2 eV, it missed the refractive index measured below the gap by 3% on average, while Abbe numbers were about a quarter too high, and absorption near the edge was often only half the measured."}, "notes": ["The onsets share the error of HSE06's gap. In our tests on 19 crystals other than halides to which it gave over 6 eV, HSE06 missed the measured gap, mostly an edge of absorption, by 0.65 eV on average, and was usually too narrow.", "The remaining notes are on the crystal's structure and ground state.", "The gap in r²SCAN is typically 20 to 30% too narrow, by our tests."], "values": {"refractive_index_at_long_wavelengths": 1.47, "electronic_permittivity": 2.16, "refractive_index_at_589_nm": 1.48, "refractive_index_at_589_nm_by_polarisation": {"along a": 1.45, "along b": 1.52, "along c": 1.47}, "birefringence_at_long_wavelengths": 0.064, "birefringence_at_589_nm": 0.066, "abbe_number": 78, "onset_of_direct_absorption_at_1_per_μm_eV": 7.81, "onset_above_band_gap_eV": 0.55, "onset_of_direct_absorption_at_10_per_μm_eV": 8.84, "direct_absorption_at_589_nm_per_μm": 0, "efficiency_of_an_ideal_solar_cell_0.5_μm_thick_by_direct_absorption_percent": 0.0}, "structure": {"cell": {"a": 7.526, "b": 10.529, "c": 8.831}, "sites": [["Al", "8d", 0.0603, 0.1147, 0.067], ["H", "4c", 0.3255, 0.25, 0.3126], ["B", "4c", 0.2674, 0.25, 0.8356], ["B", "8d", 0.2442, 0.0187, 0.7964], ["O", "4c", 0.178, 0.25, 0.9699], ["O", "4c", 0.4252, 0.25, 0.3815], ["O", "8d", 0.1179, 0.007, 0.9104], ["O", "8d", 0.1858, 0.6386, 0.2659], ["O", "8d", 0.2055, 0.0824, 0.2168]], "relaxed_in": "r²SCAN", "starting_structure": "a measured one from the Crystallography Open Database"}, "ground_state": {"method": "r²SCAN", "program": "dft", "energy_above_hull_meV_per_atom": 1, "magnetic_order": "none"}, "notes_on_the_results": {"notes": ["Every transition is moved up by 1.05 eV, which makes the least direct gap 7.26 eV, as in HSE06. That is also its band gap.", "The transition across r²SCAN's least direct gap, at Γ, is weak: its Kane energy 2|p|²/m is 0.28 eV, as a mean over polarisations (0.00 along a, 0.83 along b and 0.00 along c). That is summed over the 4 transitions within about 0.03 eV of the lowest. The first transition at that point whose mean Kane energy is 1 eV or more lies 0.62 eV higher.", "Direct absorption that is under 1 per μm, but can still matter in a thick piece, begins at the least direct gap of 7.26 eV.", "Some polarisation reaches 1 per μm at 7.50 eV, and at 8.06 eV all of them do, a spread of 0.56 eV. By axis, it is first reached at 7.84 eV along a, 7.50 eV along b and 8.06 eV along c.", "Up to 14 eV, the mean ε₂, smoothed, has peaks of 2.1 at 9.5 eV, 1.5 at 10.2 eV and 2.0 at 12.0 eV."]}, "run_times": {"this_property": ["HSE06 single point with band energies (56 atoms, 8 k-points, bands at 5 k-points): 47 s on 16 vCPUs (AMD EPYC).", "r²SCAN single point with independent-particle optics, 2 runs (56 atoms, 24 k-points): 24 s (1 k-point for the optics, 108 empty bands) and 8.0 min (165 empty bands) on 16 vCPUs (AMD EPYC).", "Together these used 2.4 vCPU-hours."]}}